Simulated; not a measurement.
{"formula": "Y2NiP2", "space_group": "P6_3/mmc", "property": "Bader charges", "method": {"name": "r²SCAN, with Bader's analysis of the density", "program": "our DFT code", "known_error": "In our tests on over 100 crystals, our DFT code's and VASP's mean charges of an element differed by 0.01 e in the median, and by about 0.3 e at most, in perchlorates, where our DFT code's match a calculation with all the electrons."}, "notes": ["Sites are numbered by element in the order of the structure's list, and are given only where an element's atoms differ by 0.05 e or more.", "A Bader charge is not an oxidation state: in a salt it's usually smaller, and in an alloy it also counts how the atoms share the space.", "Our own script averages the atoms' charges, and gives any maximum of the density on a bond between two like atoms of a non-metal or metalloid to those atoms.", "Electrons between the atoms, as in an electride, count as an atom's unless the density has a maximum there."], "structure": {"cell": {"a": 3.939, "c": 14.217}, "sites": [["Y", "4f", "1/3", "2/3", 0.6157], ["Ni", "2b", 0, 0, 0.25], ["P", "2a", 0, 0, 0], ["P", "2c", "1/3", "2/3", 0.25]], "relaxed_in": "r²SCAN", "starting_structure": "a calculated one from the Alexandria database"}, "values": {"mean_charges_e": {"Y": 1.8, "Ni": -0.39, "P": -1.61}, "charges_of_unlike_sites_e": {"P1": -1.88, "P2": -1.33}, "mean_basin_volumes_Å3": {"Y": 14.7, "Ni": 14.7, "P": 25.7}}, "ground_state": {"method": "r²SCAN", "program": "our DFT code", "energy_above_hull_meV_per_atom": 17, "magnetic_order": "none"}, "run_times": {"this_property": ["Our DFT code, r²SCAN single point with Bader charges (10 atoms, 676 k-points): 22 s on 4 vCPUs (AMD EPYC)."]}}